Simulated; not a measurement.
{"formula": "Ba3Ca12Mg", "space_group": "P4/mmm", "property": "plasma frequency and Fermi velocity", "method": {"name": "r²SCAN", "program": "The DFT code and BoltzTraP2 26.3.1", "known_error": "In our tests on 28 metals, its plasma frequencies missed the measured ones by 13% in the median and were mostly too high, most of all in the magnets Fe and FeSn, at 1.7 and 2.6 times the measured."}, "notes": ["BoltzTraP2 interpolated the bands from 1360 irreducible k-points. The sums over the Fermi surface are at 300 K, without spin–orbit coupling. The plasma frequency is Drude's, unscreened. All electrons are taken to have one mean free path λ, which isn't calculated. Correlations that make electrons heavier are left out."], "values": {"plasma_frequency_eV": 1.85, "rms_fermi_velocity_1e5_m_per_s": 2.39, "resistivity_times_mean_free_path_1e-16_ohm_m2": 37.9, "lowest_plasma_frequency_eV": 1.62, "highest_plasma_frequency_eV": 1.95, "resistivity_times_mean_free_path_along_best_axis_1e-16_ohm_m2": 35.0, "resistivity_times_mean_free_path_along_worst_axis_1e-16_ohm_m2": 45.4}, "structure": {"cell": {"a": 6.013, "c": 20.044}, "sites": [["Ba", "1a", 0, 0, 0], ["Ba", "2g", 0, 0, 0.2696], ["Ca", "1c", 0.5, 0.5, 0], ["Ca", "1d", 0.5, 0.5, 0.5], ["Ca", "2h", 0.5, 0.5, 0.2691], ["Ca", "4i", 0, 0.5, 0.1347], ["Ca", "4i", 0, 0.5, 0.4005], ["Mg", "1b", 0, 0, 0.5]], "relaxed_in": "r²SCAN", "starting_structure": "a calculated one from the Alexandria database"}, "ground_state": {"method": "r²SCAN", "program": "dft", "energy_above_hull_meV_per_atom": 43, "magnetic_order": "none"}, "notes_on_the_results": {"notes": ["The plasma frequency is 1.95 eV in the ab plane and 1.62 along c, with a root mean square of 1.85. On their own k-mesh, these sums have 1.04 states per eV and atom at the Fermi level.", "The resistivity times λ is 35.0 × 10⁻¹⁶ Ω m² in the ab plane and 45.4 along c, with a harmonic mean of 37.9."]}, "run_times": {"this_property": ["r²SCAN single point with band energies, 11 runs (16 atoms, 64 k-points): from 13 s (bands at 24 k-points) to 2.0 min (bands at 1,360 k-points) on 16 vCPUs (AMD EPYC), summing to 9.1 min.", "BoltzTraP2, band interpolation and Boltzmann transport, 6 runs (16 atoms, 15 bands): from 3 s (90 irreducible k-points) to 19 s (1,360 irreducible k-points) on 4 vCPUs (AMD EPYC), summing to 38 s.", "Together these used 2.5 vCPU-hours."]}}